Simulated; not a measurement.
{"formula": "Pb2MnAlS5", "space_group": "Cmc2_1", "property": "orbital make-up of the electronic states", "method": {"name": "r²SCAN, with Löwdin's projections of the states", "program": "our DFT code", "known_error": "In our tests on 61 crystals, our DFT code and VASP agreed within 0.05 eV on a centre and 1 point on a share nine times in ten, but another choice of orbitals often changes a share by 10 to 60% of itself, and typically moves a centre by 0.1 eV, or by 0.3 for an early metal's d and 0.7 for a metal's p."}, "notes": ["Our DFT code projects the states on free atoms' orbitals, made orthogonal by Löwdin's method, and our own script averages over energy, so counts and shares are approximate.", "A shell's centre is the mean energy of the middle 80% of its filled states, over all its element's atoms, and its marks are the means around their 10% and 90% points. Its count includes its share of the bonds, so a formally empty shell has one too.", "The shares of the highest filled and the lowest empty state are means over any states that are degenerate with them. Those within 0.3 eV can differ, since a flatter band nearby can outweigh that state.", "The rest of the states lies in shells that aren't named, such as most elements' outer s, or in no orbital, as between the atoms. Most metals' empty p shells aren't projected on, so their neighbours' counts and shares take in part of that weight.", "These states are calculated without spin–orbit coupling, which would split Pb 6p.", "The remaining notes are on the crystal's structure and ground state.", "Without spin–orbit coupling, the gap in r²SCAN of a compound of Pb, Bi or Po can be far wider than the real one, as it is in PbTe and Bi₂Te₃.", "r²SCAN can choose the wrong magnetic order, or give one to a crystal that really has none."], "caution": "The crystal's structure or ground state is in some doubt; see the notes after the results.", "values": {"filled_shells": {"Pb 6s": {"electrons_per_atom": 1.9, "centre_eV": -7.15, "lower_mark_eV": -9.6, "upper_mark_eV": -1.7}, "Pb 6p": {"electrons_per_atom": 1.5, "centre_eV": null, "lower_mark_eV": null, "upper_mark_eV": -1.4}, "Mn 3d": {"electrons_per_atom": 5.2, "centre_eV": -3.16, "lower_mark_eV": -4.4, "upper_mark_eV": -1.3}, "Al 3p": {"electrons_per_atom": 1.6, "centre_eV": null, "lower_mark_eV": null, "upper_mark_eV": -2.5}, "S 3p": {"electrons_per_atom": 4.7, "centre_eV": -2.74, "lower_mark_eV": -5.2, "upper_mark_eV": -1.0}}, "shares_within_0.3_eV_of_the_valence_band_top_percent": {"S 3p": 68, "Mn 3d": 15, "Pb 6s": 10, "Pb 6p": 4, "Al 3p": 1, "the rest": 3}, "shares_within_0.3_eV_of_the_conduction_band_bottom_percent": {"S 3p": 54, "Mn 3d": 31, "Pb 6p": 6, "Pb 6s": 2, "Al 3p": 1, "the rest": 6}, "shares_of_the_highest_filled_state_percent": {"S 3p": 67, "Pb 6s": 16, "Mn 3d": 9, "Pb 6p": 5, "the rest": 2}, "shares_of_the_lowest_empty_state_percent": {"S 3p": 49, "Mn 3d": 32, "Pb 6p": 8, "Pb 6s": 3, "Al 3p": 1, "the rest": 6}}, "structure": {"cell": {"a": 3.682, "b": 18.029, "c": 12.267}, "sites": [["Pb", "4a", 0, 0.1137, 0], ["Pb", "4a", 0, 0.1166, 0.3484], ["Mn", "4a", 0, 0.2146, 0.7247], ["Al", "4a", 0, 0.4379, 0.1473], ["S", "4a", 0, 0.0408, 0.7507], ["S", "4a", 0, 0.2827, 0.3518], ["S", "4a", 0, 0.3151, 0.1021], ["S", "4a", 0, 0.3511, 0.6888], ["S", "4a", 0, 0.4961, 0.9874]], "relaxed_in": "r²SCAN", "starting_structure": "a calculated one from the Alexandria database"}, "ground_state": {"method": "r²SCAN", "program": "our DFT code", "energy_above_hull_meV_per_atom": 35, "magnetic_order": "antiferromagnetic"}, "notes_on_the_results": {"notes": ["Part of Pb 6p lies far down, among the s bands, which pull its lower mark down to −12.7 eV, and can pull its centre too, which comes out at −4.33 eV, so neither is given as a value.", "Part of Al 3p lies far down, among the s bands, which pull its lower mark down to −13.2 eV, and can pull its centre too, which comes out at −7.17 eV, so neither is given as a value.", "Energies are from the valence-band top, and states are counted down to −12 eV, or −17 for Pb 6s, Pb 6p, Al 3p and S 3p. A shell may have gaps between its marks, so its centre is a mean and needn't be a level. Weight in a distant band can pull a mark far out, and the centre too.", "The remaining notes are on the crystal's structure and ground state.", "The ground state's band edges weren't searched for again with spin–orbit coupling, so its gap with that may be too wide."]}, "run_times": {"this_property": ["Our DFT code, r²SCAN single point with density of states (36 atoms, 48 k-points, 240-point k-mesh for the density of states, spin-polarised): 6.1 min on 16 vCPUs (Intel Xeon)."]}}